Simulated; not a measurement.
{"formula": "Sc3CoPt", "space_group": "P-1", "property": "orbital make-up of the electronic states", "method": {"name": "r²SCAN, with Löwdin's projections of the states", "program": "our DFT code", "known_error": "In our tests on 61 crystals, our DFT code and VASP agreed within 0.05 eV on a centre and 1 point on a share nine times in ten, but another choice of orbitals often changes a share by 10 to 60% of itself, and typically moves a centre by 0.1 eV, or by 0.3 for an early metal's d and 0.7 for a metal's p."}, "notes": ["Our DFT code projects the states on free atoms' orbitals, made orthogonal by Löwdin's method, and our own script averages over energy, so counts and shares are approximate.", "A shell's centre is the mean energy of the middle 80% of its filled states, over all its element's atoms, and its marks are the means around their 10% and 90% points. Its count includes its share of the bonds, so a formally empty shell has one too.", "Energies are from the Fermi level, and states are counted down to −12 eV, or −17 for Sc 3d. A shell may have gaps between its marks, so its centre is a mean and needn't be a level. Weight in a distant band can pull a mark far out, and the centre too.", "Densities of states are of both spins, and are converged to about 5%, except beside narrow peaks and in dips. Those at the Fermi level are averaged over about 0.1 eV, so beside a steep edge they take in its tail.", "The rest of the states lies in shells that aren't named, such as most elements' outer s, or in no orbital, as between the atoms. Most metals' empty p shells aren't projected on, so their neighbours' counts and shares take in part of that weight.", "The d shell of Sc is wide enough to take in part of the neighbours' states, so its weight in the filled states and at the Fermi level can be too high.", "These states are calculated without spin–orbit coupling, which would split Pt 5d.", "The remaining notes are on the crystal's structure and ground state.", "r²SCAN puts the magnetic metals Cr, Fe and Co too low in energy beside many of their compounds, so one that has been made can seem unstable, most of all where that element is among its competing phases.", "r²SCAN can give a metal moments that are too large, or that the real one lacks, and can choose the wrong order."], "structure": {"cell": {"a": 7.143, "b": 7.229, "c": 7.863, "alpha": 88.89, "beta": 64.97, "gamma": 87.66}, "sites": [["Sc", "2i", 0.0682, 0.2852, 0.3856], ["Sc", "2i", 0.2063, 0.3825, 0.7188], ["Sc", "2i", 0.2156, 0.021, 0.9727], ["Sc", "2i", 0.2757, 0.5544, 0.0384], ["Sc", "2i", 0.3183, 0.9017, 0.2928], ["Sc", "2i", 0.4138, 0.7714, 0.6336], ["Co", "2i", 0.0247, 0.6802, 0.9002], ["Co", "2i", 0.4478, 0.1961, 0.087], ["Pt", "2i", 0.1048, 0.0377, 0.6651], ["Pt", "2i", 0.3782, 0.5397, 0.3397]], "relaxed_in": "r²SCAN", "starting_structure": "a calculated one from the Alexandria database"}, "values": {"filled_shells": {"Sc 3d": {"electrons_per_atom": 1.9, "centre_eV": -1.94, "lower_mark_eV": -4.2, "upper_mark_eV": -0.3}, "Co 3d": {"electrons_per_atom": 8.0, "centre_eV": -1.77, "lower_mark_eV": -2.7, "upper_mark_eV": -0.9}, "Pt 5d": {"electrons_per_atom": 9.0, "centre_eV": -3.76, "lower_mark_eV": -4.3, "upper_mark_eV": -2.7}}, "states_at_the_fermi_level_per_eV_per_atom": 0.64, "mean_states_per_eV_per_atom_in_ranges_from_the_fermi_level": {"−1.5 to 0 eV": 0.88, "−0.3 to 0 eV": 0.68, "0 to 0.3 eV": 0.6, "0 to 1.5 eV": 0.97}, "shares_at_the_fermi_level_percent": {"Sc 3d": 60, "Co 3d": 11, "Pt 5d": 3, "the rest": 25}, "states_at_the_fermi_level_per_eV_per_atom_of_its_element": {"Sc 3d": 0.64, "Co 3d": 0.36, "Pt 5d": 0.11}}, "ground_state": {"method": "r²SCAN", "program": "our DFT code", "energy_above_hull_meV_per_atom": 115, "magnetic_order": "antiferromagnetic"}, "notes_on_the_results": {"notes": ["Within 1.5 eV of the Fermi level the density of states, per eV and atom and averaged over about 0.1 eV, is highest (1.59) at the upper end of that range. Within 1.5 eV of the Fermi level it is lowest (0.59) at +0.15 eV.", "The remaining notes are on the crystal's structure and ground state.", "The crystal's relaxation began in space group P2_1/c with 20 atoms in the primitive cell, and didn't keep that symmetry."]}, "run_times": {"this_property": ["Our DFT code, r²SCAN single point with density of states, 2 runs (40 atoms, 80 k-points, 441-point k-mesh for the density of states, spin-polarised): 25 to 61 min each on 16 vCPUs (Intel Xeon)."]}}